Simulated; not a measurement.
{"formula": "NdOCl", "space_group": "P4/nmm", "property": "point defect", "of": {"defect": "N on O's site"}, "method": {"name": "DD-RSH-CAM supercell at one k-point, with the atoms held where r²SCAN left them after a search in PBEsol, and corrected for its size", "program": "VASP 6.6.1, with our DFT code for the band gap and the permittivities, and pydefect 0.10.1 for the correction", "known_error": "Four deep acceptors' levels were 0.4 to 1.2 eV deeper than measured."}, "notes": ["Charges from +3 to −1 were calculated, in a supercell of 48 atoms whose images lie 10.6 Å apart. There, at one mean-value k-point, away from Γ, VASP relaxed 21 defect structures with PBEsol, and then, with r²SCAN, the best at each charge that the defect held. A relaxation stops, often at its first step in the second functional, once it is predicted to gain under 4 meV more in the first or 8 meV in the second, and that gain is counted. One that runs out of steps may have up to 50 meV left. The size correction (after Kumagai and Oba) uses a static permittivity of 10.1 to 15.4 by axis.", "VASP then ran DD-RSH-CAM on five of the defect's structures and on the perfect cell, with the atoms held. Those are the states that were stable in r²SCAN or might become so, and the hybrid hasn't tested any other charge. The valence-band top is the perfect cell's highest level, moved by r²SCAN's step from its k-point to the true top, and the gap of 7.2 eV is DD-RSH-CAM's by our DFT code. The 4f electrons of Nd are held in the core, so any band edge, level or trapping that they would bring is left out. DD-RSH-CAM's share of exact exchange falls from 100% at short range to 25% at long range, which is the inverse of the crystal's electronic permittivity, and is half way between at 0.4 Å.", "In our tests on nine oxides of Zn, Cd or main-group metals, DD-RSH-CAM's gap was always wider than the measured one, by 0.7 eV on average. So this gap may be too wide, and levels may lie nearer one edge or both than is given.", "The remaining notes are on the crystal's structure and ground state.", "Nd is calculated as trivalent, with its 4f electrons held in the core, so their moment and levels are left out. Its PAW file is pslibrary's, regenerated with an added f projector that was set by agreement with VASP.", "The gap in r²SCAN is usually too narrow, but the 4f levels that are left out, above all Pr's and Tb's, can really lie inside a wide gap, and make the real one narrower still."], "caution": "Some of these results are doubtful; see the notes after them.", "structure": {"origin_choice": 2, "cell": {"a": 4.051, "c": 6.805}, "sites": [["Nd", "2c", 0.25, 0.25, 0.1739], ["O", "2a", 0.75, 0.25, 0], ["Cl", "2c", 0.25, 0.25, 0.6284]], "relaxed_in": "r²SCAN", "starting_structure": "a measured one from the Crystallography Open Database"}, "values": {"host_band_gap_eV": 7.24, "stable_charges": [3, 2, -1], "further_charges_may_be_stable": true, "transition_levels": [{"charges": "+3/+2", "above_valence_band_eV": 1.67, "below_conduction_band_eV": 5.57}, {"charges": "+2/-1", "above_valence_band_eV": 2.86, "below_conduction_band_eV": 4.38}]}, "ground_state": {"method": "r²SCAN", "program": "our DFT code", "energy_above_hull_meV_per_atom": 0, "magnetic_order_without_4f_moments": "none"}, "notes_on_the_results": {"notes": ["As the Fermi level rises through the gap, the defect's charge goes from +3 to +2, then −1. (+3/+2) lies 1.67 eV above the valence-band top and 5.57 eV below the conduction-band bottom. (+2/−1) lies 2.86 eV above the valence-band top and 4.38 eV below the conduction-band bottom. It takes more than one electron at once (negative U), and there the charge +1 lies 0.35 eV higher and 0 lies 0.02 eV higher.", "Counting from the valence-band top, the study from r²SCAN's energies, in HSE06's gap of 6.1 eV, has (+3/+2) at 0.72 eV; (+2/0) at 1.96 eV; (0/−1) at 2.33 eV. That puts (+3/+2) 5.35 eV, (+2/0) 4.11 eV and (0/−1) 3.74 eV below HSE06's conduction-band bottom.", "At a charge of −1, it has 4 Nd at 2.29 Å, where O had 4 Nd at 2.35 Å. At a charge of +2, with one unpaired electron and 63% of the atoms' spin on one N, it has 1 O at 1.37 Å and 2 Nd at 2.43 Å, where O had 4 Nd at 2.35 Å (of which 2 Nd are now 2.75 Å away), and lies 0.6 Å off the site, and one O atom has moved 0.9 Å towards the defect's site. At a charge of +3, it has 1 O at 1.39 Å, 1 Cl at 1.91 Å and 2 Nd at 2.40 to 2.47 Å, where O had 4 Nd at 2.35 Å (of which 2 Nd are now 3.03 to 3.91 Å away), and lies 1.4 Å off the site.", "At a charge of +2, DD-RSH-CAM leaves a force of 0.9 eV/Å, net of any in the perfect cell, on an atom, so that state might gain up to some tenths of an eV by relaxing.", "No charge more positive than +3 was calculated, though it may reach one, so a level may be missing. Only the nearest neighbours are listed, so longer bonds may be left out."]}, "run_times": {"this_property": ["Our DFT code, r²SCAN DFPT permittivity and Born charges with their ground state (6 atoms, 96 k-points, 384-point k-mesh for the field's response in a reduced basis, 864-point k-mesh for the sum of the electric susceptibility): 85 s on 4 vCPUs (AMD EPYC).", "Our DFT code, RPA@r²SCAN dielectric matrix at one q-point with its ground state (6 atoms, 4 k-points, 1,003 empty bands, 150 eV screening cutoff): 9 s on 16 vCPUs (AMD EPYC).", "Our DFT code, DD-RSH-CAM single point (6 atoms, 75 k-points): 12 s on 16 vCPUs (AMD EPYC).", "Our DFT code, DD-RSH-CAM's screened stand-in single point with band energies (6 atoms, 75 k-points, bands at 5 k-points): 58 s on 16 vCPUs (Intel Xeon).", "Our DFT code, r²SCAN single point (6 atoms, 96 k-points): 6 s on 4 vCPUs (AMD EPYC).", "Our DFT code, HSE06 single point with band energies (6 atoms, 75 k-points, bands at 5 k-points): 35 s on 16 vCPUs (AMD EPYC).", "Our DFT code, r²SCAN single point with band energies (6 atoms, 245 k-points, bands at 4 k-points): 8 s on 4 vCPUs (AMD EPYC).", "Our DFT code, r²SCAN DFPT Γ-point phonons, permittivity and Born charges with their ground state (6 atoms, 96 k-points, 384-point k-mesh for the field's response in a reduced basis, 864-point k-mesh for the sum of the electric susceptibility): 1.7 min on 4 vCPUs (Intel Xeon 6975P-C).", "pydefect, finite-size charge corrections, 27 runs: 2 to 3 s each on 4 vCPUs, summing to 57 s.", "Its runs, timed or not, include those on the perfect crystal, and the semilocal search for the defect's structures."]}}